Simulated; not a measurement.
{"formula": "LiHSO4", "space_group": "P2_1/c", "property": "infrared spectrum", "method": {"name": "r²SCAN+rVV10, from the harmonic vibrations at Γ and the Born charges, with the response to a field in r²SCAN", "program": "dft", "known_error": "In our tests of r²SCAN on 200 measured infrared and Raman lines of 41 crystals, half of the frequencies were within 1.6% and nine in ten within 7%, soft ones worst, but no intensity was compared with a measurement."}, "notes": ["By symmetry, the optical modes are 21Ag + 21Bg, seen in Raman spectra alone; and 20Au + 19Bu, seen in infrared spectra alone.", "Only a few kinds of bond are examined in naming a mode's motion, so it may also stretch others.", "The lines are at their harmonic, transverse frequencies. Stability away from Γ wasn't calculated. Intensities are areas, averaged over directions and for a mole of the formula as it's written. A relative one has the largest as 100, and is null where symmetry forbids the line. Brackets give the direction of the field that is absorbed. Only the main shares of the kinetic energy are given.", "Harmonic stretches of bonds to H lie several per cent above the real ones.", "The remaining notes are on the crystal's structure and ground state.", "The gap in r²SCAN+rVV10 is typically 20 to 30% too narrow, by our tests."], "values": {"infrared_active_lines": 39, "strongest_line_cm-1": 2962, "its_intensity_km_per_mol": 2004, "total_intensity_km_per_mol": 6274, "highest_polar_longitudinal_frequency_cm-1": 3068, "lines": [{"frequency_cm-1": 64, "symmetry": "Ag", "relative_intensity": null, "raman_active": true, "kinetic_energy": "O 70%, S 24%", "motion": "shifts HSO₄ groups"}, {"frequency_cm-1": 78, "symmetry": "Bg", "relative_intensity": null, "raman_active": true, "kinetic_energy": "O 84%"}, {"frequency_cm-1": 80, "symmetry": "Au (∥ b)", "relative_intensity": 0, "raman_active": false, "kinetic_energy": "O 64%, S 30%", "motion": "shifts HSO₄ groups"}, {"frequency_cm-1": 89, "symmetry": "Ag", "relative_intensity": null, "raman_active": true, "kinetic_energy": "O 88%", "motion": "turns HSO₄ groups"}, {"frequency_cm-1": 93, "symmetry": "Bu (⊥ b)", "relative_intensity": 0, "raman_active": false, "kinetic_energy": "O 97%", "motion": "turns HSO₄ groups"}, {"frequency_cm-1": 98, "symmetry": "Bg", "relative_intensity": null, "raman_active": true, "kinetic_energy": "O 78%, S 19%"}, {"frequency_cm-1": 100, "symmetry": "Au (∥ b)", "relative_intensity": 0, "raman_active": false, "kinetic_energy": "O 81%, S 16%"}, {"frequency_cm-1": 111, "symmetry": "Ag", "relative_intensity": null, "raman_active": true, "kinetic_energy": "O 73%, S 24%", "motion": "shifts HSO₄ groups"}, {"frequency_cm-1": 118, "symmetry": "Bg", "relative_intensity": null, "raman_active": true, "kinetic_energy": "O 90%", "motion": "turns HSO₄ groups"}, {"frequency_cm-1": 121, "symmetry": "Au (∥ b)", "relative_intensity": 0, "raman_active": false, "kinetic_energy": "O 91%", "motion": "turns HSO₄ groups"}, {"frequency_cm-1": 128, "symmetry": "Au (∥ b)", "relative_intensity": 0, "raman_active": false, "kinetic_energy": "O 86%", "motion": "turns HSO₄ groups"}, {"frequency_cm-1": 129, "symmetry": "Bg", "relative_intensity": null, "raman_active": true, "kinetic_energy": "O 75%, S 16%"}, {"frequency_cm-1": 144, "symmetry": "Bu (⊥ b)", "relative_intensity": 0, "raman_active": false, "kinetic_energy": "O 92%", "motion": "turns HSO₄ groups"}, {"frequency_cm-1": 147, "symmetry": "Ag", "relative_intensity": null, "raman_active": true, "kinetic_energy": "O 75%, S 22%", "motion": "shifts HSO₄ groups"}, {"frequency_cm-1": 152, "symmetry": "Bg", "relative_intensity": null, "raman_active": true, "kinetic_energy": "O 70%, S 26%", "motion": "shifts HSO₄ groups"}, {"frequency_cm-1": 153, "symmetry": "Ag", "relative_intensity": null, "raman_active": true, "kinetic_energy": "O 85%", "motion": "turns HSO₄ groups"}, {"frequency_cm-1": 180, "symmetry": "Bu (⊥ b)", "relative_intensity": 0, "raman_active": false, "kinetic_energy": "O 93%", "motion": "turns HSO₄ groups"}, {"frequency_cm-1": 199, "symmetry": "Au (∥ b)", "relative_intensity": 4, "raman_active": false, "kinetic_energy": "O 84%", "motion": "turns HSO₄ groups"}, {"frequency_cm-1": 201, "symmetry": "Ag", "relative_intensity": null, "raman_active": true, "kinetic_energy": "O 80%", "motion": "turns HSO₄ groups"}, {"frequency_cm-1": 209, "symmetry": "Bg", "relative_intensity": null, "raman_active": true, "kinetic_energy": "O 78%"}, {"frequency_cm-1": 217, "symmetry": "Bu (⊥ b)", "relative_intensity": 0, "raman_active": false, "kinetic_energy": "O 72%, S 24%", "motion": "shifts HSO₄ groups"}, {"frequency_cm-1": 306, "symmetry": "Bg", "relative_intensity": null, "raman_active": true, "kinetic_energy": "Li 87%"}, {"frequency_cm-1": 310, "symmetry": "Ag", "relative_intensity": null, "raman_active": true, "kinetic_energy": "Li 86%"}, {"frequency_cm-1": 318, "symmetry": "Bu (⊥ b)", "relative_intensity": 12, "raman_active": false, "kinetic_energy": "Li 85%"}, {"frequency_cm-1": 332, "symmetry": "Au (∥ b)", "relative_intensity": 0, "raman_active": false, "kinetic_energy": "Li 78%, O 21%"}, {"frequency_cm-1": 359, "symmetry": "Bu (⊥ b)", "relative_intensity": 3, "raman_active": false, "kinetic_energy": "Li 83%, O 16%"}, {"frequency_cm-1": 371, "symmetry": "Au (∥ b)", "relative_intensity": 2, "raman_active": false, "kinetic_energy": "Li 60%, O 37%"}, {"frequency_cm-1": 371, "symmetry": "Ag", "relative_intensity": null, "raman_active": true, "kinetic_energy": "Li 69%, O 29%"}, {"frequency_cm-1": 406, "symmetry": "Bg", "relative_intensity": null, "raman_active": true, "kinetic_energy": "Li 52%, O 45%"}, {"frequency_cm-1": 408, "symmetry": "Au (∥ b)", "relative_intensity": 0, "raman_active": false, "kinetic_energy": "O 79%, Li 18%", "motion": "bends HSO₄ groups"}, {"frequency_cm-1": 417, "symmetry": "Ag", "relative_intensity": null, "raman_active": true, "kinetic_energy": "O 84%", "motion": "bends HSO₄ groups"}, {"frequency_cm-1": 428, "symmetry": "Bu (⊥ b)", "relative_intensity": 0, "raman_active": false, "kinetic_energy": "O 90%", "motion": "bends HSO₄ groups"}, {"frequency_cm-1": 433, "symmetry": "Bg", "relative_intensity": null, "raman_active": true, "kinetic_energy": "O 55%, Li 41%"}, {"frequency_cm-1": 440, "symmetry": "Bu (⊥ b)", "relative_intensity": 4, "raman_active": false, "kinetic_energy": "O 65%, Li 31%", "motion": "bends HSO₄ groups"}, {"frequency_cm-1": 446, "symmetry": "Bg", "relative_intensity": null, "raman_active": true, "kinetic_energy": "O 83%", "motion": "bends HSO₄ groups"}, {"frequency_cm-1": 452, "symmetry": "Ag", "relative_intensity": null, "raman_active": true, "kinetic_energy": "Li 50%, O 46%"}, {"frequency_cm-1": 457, "symmetry": "Ag", "relative_intensity": null, "raman_active": true, "kinetic_energy": "O 62%, Li 36%", "motion": "bends HSO₄ groups"}, {"frequency_cm-1": 471, "symmetry": "Au (∥ b)", "relative_intensity": 7, "raman_active": false, "kinetic_energy": "O 74%, Li 25%", "motion": "bends HSO₄ groups"}, {"frequency_cm-1": 479, "symmetry": "Bu (⊥ b)", "relative_intensity": 9, "raman_active": false, "kinetic_energy": "Li 49%, O 48%"}, {"frequency_cm-1": 499, "symmetry": "Bg", "relative_intensity": null, "raman_active": true, "kinetic_energy": "Li 58%, O 38%"}, {"frequency_cm-1": 525, "symmetry": "Au (∥ b)", "relative_intensity": 3, "raman_active": false, "kinetic_energy": "Li 83%"}, {"frequency_cm-1": 561, "symmetry": "Au (∥ b)", "relative_intensity": 1, "raman_active": false, "kinetic_energy": "O 75%, S 22%", "motion": "bends HSO₄ groups"}, {"frequency_cm-1": 565, "symmetry": "Ag", "relative_intensity": null, "raman_active": true, "kinetic_energy": "O 77%, S 20%", "motion": "bends HSO₄ groups"}, {"frequency_cm-1": 572, "symmetry": "Bu (⊥ b)", "relative_intensity": 6, "raman_active": false, "kinetic_energy": "O 73%, S 24%", "motion": "bends HSO₄ groups"}, {"frequency_cm-1": 573, "symmetry": "Bg", "relative_intensity": null, "raman_active": true, "kinetic_energy": "O 72%, S 24%", "motion": "bends HSO₄ groups"}, {"frequency_cm-1": 588, "symmetry": "Bg", "relative_intensity": null, "raman_active": true, "kinetic_energy": "O 72%, S 23%", "motion": "bends HSO₄ groups"}, {"frequency_cm-1": 590, "symmetry": "Bu (⊥ b)", "relative_intensity": 0, "raman_active": false, "kinetic_energy": "O 65%, S 24%", "motion": "bends HSO₄ groups"}, {"frequency_cm-1": 599, "symmetry": "Au (∥ b)", "relative_intensity": 1, "raman_active": false, "kinetic_energy": "O 71%, S 22%", "motion": "bends HSO₄ groups"}, {"frequency_cm-1": 611, "symmetry": "Ag", "relative_intensity": null, "raman_active": true, "kinetic_energy": "O 69%, S 22%", "motion": "bends HSO₄ groups"}, {"frequency_cm-1": 614, "symmetry": "Au (∥ b)", "relative_intensity": 0, "raman_active": false, "kinetic_energy": "O 70%, S 23%", "motion": "bends HSO₄ groups"}, {"frequency_cm-1": 629, "symmetry": "Bu (⊥ b)", "relative_intensity": 0, "raman_active": false, "kinetic_energy": "O 64%, S 18%", "motion": "bends HSO₄ groups"}, {"frequency_cm-1": 644, "symmetry": "Ag", "relative_intensity": null, "raman_active": true, "kinetic_energy": "O 59%, Li 20%, S 19%", "motion": "bends HSO₄ groups"}, {"frequency_cm-1": 645, "symmetry": "Bg", "relative_intensity": null, "raman_active": true, "kinetic_energy": "O 58%, Li 19%, S 18%", "motion": "bends HSO₄ groups"}, {"frequency_cm-1": 820, "symmetry": "Bu (⊥ b)", "relative_intensity": 3, "raman_active": false, "kinetic_energy": "H 90%", "motion": "bends HSO₄ groups"}, {"frequency_cm-1": 828, "symmetry": "Bg", "relative_intensity": null, "raman_active": true, "kinetic_energy": "H 89%", "motion": "bends HSO₄ groups"}, {"frequency_cm-1": 832, "symmetry": "Au (∥ b)", "relative_intensity": 0, "raman_active": false, "kinetic_energy": "H 90%", "motion": "bends HSO₄ groups"}, {"frequency_cm-1": 834, "symmetry": "Ag", "relative_intensity": null, "raman_active": true, "kinetic_energy": "H 90%", "motion": "bends HSO₄ groups"}, {"frequency_cm-1": 897, "symmetry": "Ag", "relative_intensity": null, "raman_active": true, "kinetic_energy": "O 71%, S 29%", "motion": "stretches S–O"}, {"frequency_cm-1": 898, "symmetry": "Bg", "relative_intensity": null, "raman_active": true, "kinetic_energy": "O 72%, S 26%", "motion": "stretches S–O"}, {"frequency_cm-1": 902, "symmetry": "Au (∥ b)", "relative_intensity": 1, "raman_active": false, "kinetic_energy": "O 70%, S 29%", "motion": "stretches S–O"}, {"frequency_cm-1": 904, "symmetry": "Bu (⊥ b)", "relative_intensity": 10, "raman_active": false, "kinetic_energy": "O 73%, S 25%", "motion": "stretches S–O"}, {"frequency_cm-1": 1052, "symmetry": "Ag", "relative_intensity": null, "raman_active": true, "kinetic_energy": "O 84%", "motion": "stretches S–O"}, {"frequency_cm-1": 1053, "symmetry": "Au (∥ b)", "relative_intensity": 9, "raman_active": false, "kinetic_energy": "O 84%", "motion": "stretches S–O symmetrically"}, {"frequency_cm-1": 1081, "symmetry": "Bu (⊥ b)", "relative_intensity": 19, "raman_active": false, "kinetic_energy": "O 79%, S 21%", "motion": "stretches S–O"}, {"frequency_cm-1": 1086, "symmetry": "Bg", "relative_intensity": null, "raman_active": true, "kinetic_energy": "O 81%, S 18%", "motion": "stretches S–O symmetrically"}, {"frequency_cm-1": 1156, "symmetry": "Au (∥ b)", "relative_intensity": 9, "raman_active": false, "kinetic_energy": "O 56%, S 41%", "motion": "stretches S–O antisymmetrically"}, {"frequency_cm-1": 1171, "symmetry": "Ag", "relative_intensity": null, "raman_active": true, "kinetic_energy": "O 57%, S 41%", "motion": "stretches S–O antisymmetrically"}, {"frequency_cm-1": 1174, "symmetry": "Bu (⊥ b)", "relative_intensity": 21, "raman_active": false, "kinetic_energy": "O 57%, S 40%", "motion": "stretches S–O antisymmetrically"}, {"frequency_cm-1": 1214, "symmetry": "Bg", "relative_intensity": null, "raman_active": true, "kinetic_energy": "O 56%, S 38%", "motion": "stretches S–O antisymmetrically"}, {"frequency_cm-1": 1270, "symmetry": "Ag", "relative_intensity": null, "raman_active": true, "kinetic_energy": "O 59%, S 40%", "motion": "stretches S–O antisymmetrically"}, {"frequency_cm-1": 1278, "symmetry": "Au (∥ b)", "relative_intensity": 23, "raman_active": false, "kinetic_energy": "O 59%, S 39%", "motion": "stretches S–O antisymmetrically"}, {"frequency_cm-1": 1289, "symmetry": "Bu (⊥ b)", "relative_intensity": 10, "raman_active": false, "kinetic_energy": "O 44%, H 29%, S 27%", "motion": "stretches S–O antisymmetrically"}, {"frequency_cm-1": 1311, "symmetry": "Bg", "relative_intensity": null, "raman_active": true, "kinetic_energy": "H 85%", "motion": "bends HSO₄ groups"}, {"frequency_cm-1": 1316, "symmetry": "Ag", "relative_intensity": null, "raman_active": true, "kinetic_energy": "H 88%", "motion": "bends HSO₄ groups"}, {"frequency_cm-1": 1316, "symmetry": "Au (∥ b)", "relative_intensity": 5, "raman_active": false, "kinetic_energy": "H 87%", "motion": "bends HSO₄ groups"}, {"frequency_cm-1": 1317, "symmetry": "Bg", "relative_intensity": null, "raman_active": true, "kinetic_energy": "O 57%, S 42%", "motion": "stretches S–O antisymmetrically"}, {"frequency_cm-1": 1319, "symmetry": "Bu (⊥ b)", "relative_intensity": 9, "raman_active": false, "kinetic_energy": "H 60%, S 20%, O 20%", "motion": "bends HSO₄ groups"}, {"frequency_cm-1": 2958, "symmetry": "Ag", "relative_intensity": null, "raman_active": true, "kinetic_energy": "H 93%", "motion": "stretches O–H"}, {"frequency_cm-1": 2962, "symmetry": "Au (∥ b)", "relative_intensity": 100, "raman_active": false, "kinetic_energy": "H 93%", "motion": "stretches O–H"}, {"frequency_cm-1": 3027, "symmetry": "Bu (⊥ b)", "relative_intensity": 40, "raman_active": false, "kinetic_energy": "H 93%", "motion": "stretches O–H"}, {"frequency_cm-1": 3055, "symmetry": "Bg", "relative_intensity": null, "raman_active": true, "kinetic_energy": "H 93%", "motion": "stretches O–H"}]}, "structure": {"cell": {"a": 4.928, "b": 7.199, "c": 8.564, "beta": 92.77}, "sites": [["Li", "4e", 0.0128, 0.1978, 0.0047], ["H", "4e", 0.3426, 0.6165, 0.2684], ["S", "4e", 0.2901, 0.5164, 0.7887], ["O", "4e", 0.1793, 0.5083, 0.6265], ["O", "4e", 0.1937, 0.1336, 0.3825], ["O", "4e", 0.2506, 0.7001, 0.8582], ["O", "4e", 0.3955, 0.0024, 0.7165]], "relaxed_in": "r²SCAN+rVV10", "starting_structure": "a calculated one from the Materials Project"}, "ground_state": {"method": "r²SCAN+rVV10", "program": "dft", "energy_above_hull_meV_per_atom": 0, "magnetic_order": "none"}, "notes_on_the_results": {"notes": ["The Born charges, as means over directions and each element's atoms, are 1.17 for Li, 0.79 for H, 3.35 for S and −1.33 for O. A line's dipole needn't follow from the mean Born charges, since their principal values run from 0.31 to 1.71 for H and from −2.30 to −0.66 for O."]}, "run_times": {"this_property": ["r²SCAN+rVV10 finite-difference Γ-point phonons with their ground state (28 atoms, 36 k-points): 2.9 min on 16 vCPUs (AMD EPYC).", "r²SCAN DFPT permittivity and Born charges with their ground state (28 atoms, 36 k-points, further k-points of its own for the field's response): 16 s on 16 vCPUs (AMD EPYC).", "Together these used 50 vCPU-minutes."]}}